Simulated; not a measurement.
{"formula": "Ta3Ru2Rh", "space_group": "P4/mmm", "property": "plasma frequency and Fermi velocity", "method": {"name": "r²SCAN", "program": "The DFT code and BoltzTraP2 26.3.1", "known_error": "In our tests on 28 metals, its plasma frequencies missed the measured ones by 13% in the median and were mostly too high, most of all in the magnets Fe and FeSn, at 1.7 and 2.6 times the measured."}, "notes": ["BoltzTraP2 interpolated the bands from 510 irreducible k-points. The sums over the Fermi surface are at 300 K, without spin–orbit coupling. The plasma frequency is Drude's, unscreened. All electrons are taken to have one mean free path λ, which isn't calculated. Correlations that make electrons heavier are left out."], "structure": {"cell": {"a": 2.995, "c": 10.564}, "sites": [["Ta", "1a", 0, 0, 0], ["Ta", "2g", 0, 0, 0.3258], ["Ru", "2h", 0.5, 0.5, 0.1526], ["Rh", "1d", 0.5, 0.5, 0.5]], "relaxed_in": "r²SCAN", "starting_structure": "a calculated one from the Alexandria database"}, "values": {"plasma_frequency_eV": 5.02, "rms_fermi_velocity_1e5_m_per_s": 5.01, "resistivity_times_mean_free_path_1e-16_ohm_m2": 10.8, "lowest_plasma_frequency_eV": 3.04, "highest_plasma_frequency_eV": 5.76, "resistivity_times_mean_free_path_along_best_axis_1e-16_ohm_m2": 8.23, "resistivity_times_mean_free_path_along_worst_axis_1e-16_ohm_m2": 28.3}, "ground_state": {"method": "r²SCAN", "program": "dft", "energy_above_hull_meV_per_atom": 70, "magnetic_order": "none"}, "notes_on_the_results": {"notes": ["The plasma frequency is 5.76 eV in the ab plane and 3.04 along c, with a root mean square of 5.02. On their own k-mesh, these sums have 0.61 states per eV and atom at the Fermi level.", "The resistivity times λ is 8.23 × 10⁻¹⁶ Ω m² in the ab plane and 28.3 along c, with a harmonic mean of 10.8."]}, "run_times": {"this_property": ["r²SCAN single point with band energies, 4 runs (6 atoms, 486 k-points): from 12 s (bands at 84 k-points) to 29 s (bands at 320 k-points) on 4 vCPUs (AMD EPYC), summing to 82 s.", "r²SCAN single point with band energies (6 atoms, 486 k-points, bands at 510 k-points): 12 s on 16 vCPUs (AMD EPYC).", "BoltzTraP2, band interpolation and Boltzmann transport, 3 runs (6 atoms): from 7 s (8 bands, 84 irreducible k-points) to 12 s (9 bands, 510 irreducible k-points) on 4 vCPUs (AMD EPYC), summing to 29 s.", "Together these used 11 vCPU-minutes."]}}